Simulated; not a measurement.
{"defect": "a dangling bond on Si, backed by three O", "passivant": "Cl", "place": "4.3 Å into the amorphous SiO₂ from interface 2, strained Si₀.₇₅Ge₀.₂₅(110) under SiO₂", "stack": "SiO₂ on strained Si₀.₇₅Ge₀.₂₅(110)", "series": ["one dangling bond's passivants (at H127, a dangling bond on Si, backed by three O) in a stack of SiO₂ on strained Si₀.₇₅Ge₀.₂₅(110), by the passivant", "Cl on the dangling bonds in a stack of SiO₂ on strained Si₀.₇₅Ge₀.₂₅(110)", "Cl, at the dangling bond that H127 leaves in a stack of SiO₂ on Si(110), and in stacks of the same bonding, by the channel's share of Ge"], "model": "The clean cell has 231 atoms and is 10.9 × 11.5 Å in the plane. It repeats 19 Å of Si₀.₇₅Ge₀.₂₅ and 12 Å of amorphous SiO₂, with no vacuum. In the plane the Si₀.₇₅Ge₀.₂₅ has r²SCAN's lattice constant of Si (a = 5.444 Å). The alloy has its share of Ge in each plane, at random, but its atoms that bond to the film's anions are all Si, and so are those that bear H. Its band edges are those of a 16-atom cell, which in r²SCAN lay within 0.06 eV (about 10% of the gap) of the mean of six random 64-atom ones. The film is one small, fully bonded network of about 2.3 g/cm³, which stands in for the glass. The channel's atoms with one, two and three bonds to O number 10, 1 and 0 at interface 1, and 10, 0 and 0 at interface 2. The cell has the bonds of a model of SiO₂ on Si(110). That is one of 48 networks that were annealed by switching bonds under a model of springs, with six H atoms on chosen sorts of site. The learned potential PET-MAD relaxed the lowest, and r²SCAN chose among eight for a low energy, a clean gap, a small field in the channel and a usual density. The cell was aged until 47 anneals and pushes with PET-MAD proposed nothing that r²SCAN put 0.01 eV lower. r²SCAN then relaxed its atoms and its period. A real interface has many local structures, and this is only one.", "method": "Plane-wave PAW DFT in our DFT code, with waves that fade out about a cutoff of 510 eV and end at 561, the one k-point (¼, ¼, ¼) and 0.01 eV of Gaussian smearing. The meta-GGA r²SCAN and the screened hybrid HSE06 each relaxed all the atoms, at a fixed lattice. The learned potential PET-MAD, which knows no charge, relaxed 22 starts of the bare defect and 40 with the passivant, and proposed their forms. Rough neutral single points, and then the relaxed states' orbitals, suggested which charges could be stable with the Fermi level between about -1.6 and 2.5 eV on HSE06's scale below. No charge past ±4 was tried, nor past ±2 in a cell that differs from the clean one only by an O atom or an added H. r²SCAN relaxed the likeliest forms, and any that were built by rule, with the charge +1, 0 or −1 when bare and 0 with the passivant. In each charge that the passivated one held, it also relaxed any new form among the lowest two that another learned potential found from those forms and 32 or more distortions. For the passivated defect that search had two rounds, whose starts and forms are counted together, repeats included. The second had more and other distortions, and handed up to twice as many forms to r²SCAN. HSE06 relaxed the lowest of them, and further starts. Each charge's lowest state was then solved again with a free spin and a search for lower electronic states. A charge counts only if it stays at the defect, and its periodic images are removed by this study's own solution of Komsa and Pasquarello's model for layered dielectrics. The single points are only of the charges that HSE06 holds. So small a cell can't show a shallow level. A layer's band edges are calculated apart, in the same functional on a k-mesh, and lined up by the potential at its inner atoms. They are the bulk material's, and lack a thin layer's confinement, though a monolayer's are those of the lone sheet. A crystal's have r²SCAN's shift from spin–orbit coupling, which nothing else has, and a glass's lie in the tails of its bands. No energy has vibrations or temperature.", "known_errors": "Against 10 measured activation energies of H₂'s reaction with dangling bonds and of the H's loss, with zero-point terms, HSE06 was 0.35 eV off on average (16% of their size). That missed our marks, but beat predicting no change between like cases. The others' mean misses were: HISS 0.36 eV (17%), r²SCAN 0.39 eV (18%). At the Si and Ge of a channel, its barriers counted from H₂ in the gas were on average 0.33 eV too low (21%), and its energies to free an H atom 0.48 eV too high (18%). Some of the measured barriers count from H₂ dissolved in the oxide, which could move that first error by 0.1 eV (6%) either way. Those are all in Si, SiGe, SiC or SiO₂, and no other material's, passivant's or step's energy was checked. r²SCAN's anharmonic X–H stretches were on average 2.6% from 12 measured ones, some of them on free surfaces. That failed our check, as it did no better between like cases than predicting no change. Against 10 measured levels of dangling bonds at Si and SiC under SiO₂, HSE06 was 0.58 eV off on average (28% of the gap). That failed our check, as it did no better between like cases than predicting no change. On Si its +1/0 levels were on average 0.31 eV too low (28%), and its 0/−1 levels 0.13 eV too high (12%). On SiC those of a C adatom over a second-layer C, which may not be the measured centre, were 2.01 eV too high (62%). Against 46 measured levels of main-group defects in bulk crystals, placed in the middle of such stacks' channels, HSE06 gave a value for 43, and was 0.13 eV off on average (7% of the gap). That missed our marks, but beat predicting no change between like cases. Against 24 measured levels of transition metals placed likewise, HSE06 was 0.18 eV off on average (13% of the gap). That passed our check. Against 9 measured levels in insulators, which are less surely assigned, HSE06 gave a value for 7, and was 0.54 eV off on average (8% of the insulator's calculated gap), mostly too low. That missed our marks, but beat predicting no change between like cases. Against 36 measured valence offsets at insulators, HSE06 was 0.73 eV off on average (36% of their size), mostly too low. That missed our marks, but beat predicting no change between like cases. HSE06's isotropic hyperfine couplings were a median of 22% from 9 measured ones. That missed our marks, but beat predicting no change between like cases. A 4×4 k-mesh moved r²SCAN's formation energies of seven defects by up to 0.03 eV (about 1%) in a stack on Si that is 12 Å wide, and a Si vacancy's by 0.18 eV (about 5%) in one of 11 Å. The search for forms had one round unless the method says two, and it can miss a lower one, above all in a glass. After one round, a harder search put some charge over 0.1 eV lower in r²SCAN in 18 of 70 random defects, by 0.55 eV on average (19% of those formation energies) and up to 1.3. After two, a third round did so in 8 of 50 others, by 0.47 eV on average (23% of those formation energies) and up to 1.0. A state with fewer than two unpaired electrons had our DFT code's light search for lower electronic states, and its standard one lowered none of 180 such states. In 139 defects, VASP's r²SCAN levels on the same structures differed by 0.02 eV on average (0.8% of the first layer's HSE06 gap). In 73 cases drawn at random, a wider search from another seed found a passivated form over 0.1 eV lower in r²SCAN for 21, by up to 3.44 eV (74% of its binding energy). In 69 cases, VASP's r²SCAN binding energy on the same structures differed by 0.03 eV on average (0.5%).", "notes": ["The stack was built round an H atom at this site, so a larger passivant may have less room than one that was there as the insulator grew.", "In each charge the search preferred forms in which the passivant stays as a cap on that atom. One with other bonds can be lower.", "Bare: In r²SCAN the search found a lower electronic state for charge −1, whose energy is given without a relaxation of its own.", "Bare: The defect may have further levels in its own layer's wider gap, since a charge whose orbital lies in the bands of Si₀.₇₅Ge₀.₂₅ can't be kept on it here.", "Bare: At a level outside the gap of Si₀.₇₅Ge₀.₂₅, one of the two charges would in time give its carrier to those bands. It stays at the defect here, since this thin cell's gap is wider or its own atoms hold it.", "With the passivant: No other charge was run, as no form had an orbital at the defect that could take one in that range. This cell can't show a shallow level.", "With the passivant: The defect may have further levels in its own layer's wider gap, since a charge whose orbital lies in the bands of Si₀.₇₅Ge₀.₂₅ can't be kept on it here.", "Bare: In a separate study of the same states, a cell of twice the area moved HSE06's level +1/0 by -0.12 eV (13% of the gap). So the levels aren't converged to better than that."], "conventions": "Edges, levels and orbitals count from each functional's own valence edge of Si₀.₇₅Ge₀.₂₅, where that layer comes nearest to the bare defect. A built-in field makes that edge vary with depth, which moves any energy that changes the charge. A binding energy is what it takes to remove the passivant, and a reaction energy is negative where passivation gives energy off. An energy at an edge or at mid-gap has the Fermi level there in Si₀.₇₅Ge₀.₂₅, and each defect in its lowest held charge. Atoms keep their numbers in the clean stack, added ones follow those, and z runs across the layers. Each near atom is at its periodic image nearest the defect, so a bond may cross the cell's edge. An IAO charge is an atom's charge in our DFT code's intrinsic atomic orbitals.", "band_edges_eV": {"HSE06": {"Si₀.₇₅Ge₀.₂₅": {"valence": 0.0, "conduction": 0.9}, "amorphous SiO₂": {"valence": -3.86, "conduction": 3.61}}, "HISS": {"Si₀.₇₅Ge₀.₂₅": {"valence": 0.0, "conduction": 1.16}, "amorphous SiO₂": {"valence": -4.38, "conduction": 4.16}}, "TASK": {"Si₀.₇₅Ge₀.₂₅": {"valence": 0.0, "conduction": 0.82}, "amorphous SiO₂": {"valence": -3.62, "conduction": 4.88}}, "r²SCAN": {"Si₀.₇₅Ge₀.₂₅": {"valence": 0.0, "conduction": 0.55}, "amorphous SiO₂": {"valence": -3.26, "conduction": 3.1}}, "G₀W₀ from HSE06, in the bulk crystal, on HSE06's scale, with no like correction to the defect's levels": {"known_error": "G₀W₀'s edges aren't shown to be better than the hybrids'. It has no vertex terms or vibrations, its gap of Si is 1.41 eV, or 26% over the 1.12 measured at room temperature, and a start from r²SCAN made seven crystals' gaps 6 to 15% narrower.", "Si₀.₇₅Ge₀.₂₅": {"valence": -0.55, "conduction": 0.61}}}, "binding_energy_eV": {"against a free Cl atom": {"with both in charge 0": {"HSE06": 4.67, "HISS": 4.77, "r²SCAN": 4.82}, "at the valence edge": {"HSE06": 4.1, "HISS": 3.98, "r²SCAN": 4.53}, "at mid-gap": {"HSE06": 4.54, "HISS": 4.56, "r²SCAN": 4.8}, "at the conduction edge": {"HSE06": 4.67, "HISS": 4.77, "r²SCAN": 4.82}}}, "reaction_energy_at_mid-gap_eV": {"exchanging atoms with Cl₂ molecules": {"HSE06": -3.24, "HISS": -3.35, "r²SCAN": -3.51}, "from HCl, giving off 1/2 H₂": {"HSE06": -2.26, "HISS": -2.33, "r²SCAN": -2.54}}, "effect on the gap of Si₀.₇₅Ge₀.₂₅": {"bare, it has a deep level in the gap; with the passivant, it is neutral across the gap": ["HSE06", "HISS", "r²SCAN"]}, "lowest_held_charges_as_the_Fermi_level_rises_through_that_gap": {"bare": {"HSE06": ["+1", "0"], "HISS": ["+1", "0"], "TASK": ["0"], "r²SCAN": ["+1", "0"]}, "passivated": {"HSE06": ["0"], "HISS": ["0"], "r²SCAN": ["0"]}}, "charge_transition_levels_eV": {"bare": {"0/−1": {"HSE06": 1.73, "HISS": 2.1, "TASK": 1.83, "r²SCAN": 1.35}}, "passivated": "No deep level was found."}, "agreement_of_the_functionals": {"spread_of_the_binding_energy_at_mid-gap": "0.26 eV, or 6% of HSE06's binding energy", "all_give_the_reaction_with_the_elements_one_sign": true, "all_give_one_effect_on_the_gap": true}, "bare_at_mid-gap_in_HSE06": [{"charge": "+1", "net_spin_moment_mu_B": 0, "atoms": [{"atom": "Si126", "bonds_angstrom": {"O208": 1.567, "O204": 1.585, "O172": 1.593, "O168": 1.815}, "bond_angles_degrees": [101.8, 105.2, 109.5, 112.2, 113.9, 114.4], "iao_charge": 1.84, "iao_charge_in_the_clean_stack": 1.58}], "new_bonds_angstrom": {"Si126–O168": 1.81}, "largest_move_of_a_host_atom_angstrom": {"within 5 Å": 1.83, "beyond": 0.72}, "included_correction_for_periodic_images_eV": 0.11}], "passivated_in_HSE06": [{"charge": "0", "net_spin_moment_mu_B": 0, "atoms": [{"atom": "Cl232", "bonds_angstrom": {"Si126": 2.005}, "iao_charge": -0.27}, {"atom": "Si126", "bonds_angstrom": {"O208": 1.583, "O172": 1.596, "O204": 1.616, "Cl232": 2.005}, "bond_angles_degrees": [105.6, 108.6, 109.7, 109.9, 110.7, 112.2], "iao_charge": 1.68, "iao_charge_in_the_clean_stack": 1.58}], "new_bonds_angstrom": {"Si126–Cl232": 2.01}, "largest_move_of_a_host_atom_angstrom": {"within 5 Å": 0.54, "beyond": 0.21}, "included_correction_for_periodic_images_eV": 0.0, "near_atoms_angstrom": {"Si126": [0.34, -0.87, 0.36], "Cl232": [-0.34, 0.87, -0.36], "O208": [-0.9, -1.76, 0.78], "O172": [1.16, -0.62, 1.7], "O204": [1.22, -1.65, -0.75], "O194": [0.63, -0.49, -3.0], "Si139": [0.84, -1.9, -2.31], "O164": [1.76, 2.75, 0.99], "Si147": [-2.33, -2.45, 0.67], "Si143": [2.58, -0.75, 2.41], "O210": [-0.57, -2.7, -2.41], "O196": [-2.63, 1.5, 2.13], "O218": [-0.44, 2.84, 2.45], "O206": [-1.1, 3.28, -1.72], "Si132": [1.29, 0.77, -3.72], "O162": [-3.16, 2.61, -0.23], "O180": [0.19, 1.94, -3.7], "O199": [3.32, -2.13, 2.03], "Si158": [-2.56, 3.74, -1.2]}}], "run_times": ["r²SCAN relaxation in our DFT code, 11 runs (230 to 231 atoms): 51 to 594 s each on 16 vCPUs (AMD EPYC, Intel Xeon).", "search of the defect's forms with the learned potential PET-MAD, 3 runs (230 to 231 atoms): 216 to 583 s each on 16 vCPUs (AMD EPYC).", "r²SCAN single point with a search for lower states in our DFT code, 5 runs (230 to 231 atoms): 155 to 1,405 s each on 16 vCPUs (AMD EPYC, Intel Xeon).", "r²SCAN rough single points on the proposed forms in our DFT code, 4 runs (230 to 231 atoms): 26 to 118 s each on 16 vCPUs (AMD EPYC, AMD EPYC 9755, Intel Xeon).", "HSE06 relaxation in our DFT code, 2 runs (231 atoms): 279 to 281 s each on 16 vCPUs (AMD EPYC).", "HSE06 single point with a search for lower states in our DFT code, 4 runs (230 to 231 atoms): 31 to 43 s each on one H200.", "HSE06 relaxation in our DFT code, 3 runs (230 atoms): 14 to 30 s each on one H200.", "HISS single point with a search for lower states in our DFT code, 4 runs (230 to 231 atoms): 48 to 75 s each on one H200.", "TASK single point with a search for lower states in our DFT code, 4 runs (230 to 231 atoms): 124 to 415 s each on 16 vCPUs (AMD EPYC, Intel Xeon).", "relaxations with a learned potential, and not DFT, 2 runs (231 atoms): 3 to 11 s each on one shared H100.", "HSE06 single point with a search for lower states in our DFT code (231 atoms): 474 s on 32 vCPUs (AMD EPYC).", "HISS single point with a search for lower states in our DFT code (231 atoms): 793 s on 32 vCPUs (AMD EPYC)."]}